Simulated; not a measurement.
{"material": "amorphous Ge₅Te₇₉Se₁₆", "nominal_atomic_percent": {"Ge": 5.0, "Se": 16.0, "Te": 79.0}, "how_its_cells_were_made": "A learned potential (a NEP) cooled 6 melts of about 100 atoms (starting temperature 1200 K) at 0.7 to 2.1 K/ps, under 0.3 GPa, and another, PET-MAD, annealed them. VASP, in r²SCAN+rVV10 without spin, then relaxed each glass's atoms and volume at 0 K. The melts were cooled under a load, which was chosen to bring six trial glasses near their measured densities. So fast a quench leaves more disorder than a real glass has, and the composition may really crystallise or unmix.", "cell": "Number 4 of 6. One cell's values scatter about the glass's.", "atoms_in_the_cell": {"Ge": 5, "Se": 16, "Te": 79}, "structure": {"method": "A learned potential's quench, last relaxed in r²SCAN+rVV10 by our DFT code.", "cubic_cell_side_angstrom": 15.36, "positions_angstrom": {"Ge": [[2.34, 1.64, 13.13], [1.46, 6.07, 0.14], [3.29, 5.04, 13.37], [2.97, 15.25, 0.32], [6.46, 13.82, 0.89]], "Se": [[3.36, 14.82, 13.34], [4.28, 6.95, 12.33], [11.9, 12.13, 5.2], [4.07, 3.08, 12.31], [7.65, 2.35, 9.1], [6.6, 2.88, 14.92], [11.78, 11.76, 8.92], [0.92, 5.02, 13.43], [3.74, 5.43, 0.33], [4.94, 13.44, 5.73], [6.99, 12.64, 2.86], [0.41, 5.16, 2.03], [1.81, 1.98, 0.06], [1.03, 8.37, 15.04], [0.32, 1.82, 11.83], [4.98, 0.19, 1.61]], "Te": [[3.03, 11.54, 11.08], [2.26, 11.34, 1.57], [3.41, 14.16, 10.05], [8.79, 11.95, 7.39], [4.96, 1.98, 8.6], [14.67, 3.47, 4.73], [0.95, 4.45, 8.63], [7.43, 9.04, 3.17], [15.27, 9.04, 1.95], [5.88, 11.8, 7.23], [7.73, 8.97, 0.09], [2.18, 10.32, 7.55], [12.94, 3.09, 14.5], [13.1, 2.17, 6.59], [13.87, 12.04, 3.6], [3.33, 7.99, 3.31], [10.61, 3.01, 12.99], [1.77, 8.36, 11.55], [12.6, 14.46, 12.87], [0.02, 11.39, 13.61], [1.69, 6.99, 5.34], [5.58, 12.35, 14.21], [6.64, 5.87, 11.81], [4.25, 4.55, 8.97], [8.46, 8.89, 9.45], [7.39, 14.81, 11.87], [8.34, 6.05, 6.72], [11.6, 3.89, 3.27], [15.32, 13.96, 12.59], [13.36, 4.51, 8.04], [5.98, 9.28, 5.79], [10.91, 6.59, 5.7], [12.77, 14.13, 8.83], [3.82, 10.61, 3.99], [14.88, 10.32, 6.97], [8.74, 2.1, 0.99], [0.86, 13.51, 6.25], [5.74, 8.43, 9.09], [7.19, 6.23, 3.49], [0.09, 13.57, 8.91], [7.5, 2.26, 11.64], [13.19, 7.64, 13.23], [6.11, 14.32, 9.44], [11.54, 1.59, 10.77], [9.66, 0.13, 5.34], [9.02, 14.54, 8.05], [11.13, 1.22, 2.85], [4.1, 3.58, 4.86], [11.62, 10.85, 11.32], [8.7, 14.86, 15.26], [5.45, 10.38, 11.19], [8.33, 9.04, 12.61], [1.17, 13.85, 1.63], [10.22, 10.46, 4.03], [10.98, 6.3, 14.44], [2.26, 7.9, 8.85], [8.55, 2.62, 5.75], [11.58, 8.72, 7.24], [9.22, 11.66, 12.46], [9.43, 5.24, 1.98], [12.62, 12.54, 1.22], [12.52, 10.12, 14.82], [12.73, 0.45, 15.29], [13.66, 7.74, 8.99], [10.93, 8.36, 1.03], [6.58, 2.91, 3.77], [7.42, 5.26, 14.38], [0.98, 1.83, 9.33], [5.1, 9.88, 15.25], [10.47, 3.19, 8.72], [13.64, 6.68, 1.93], [0.83, 1.39, 3.73], [14.63, 8.23, 4.98], [4.79, 5.71, 6.44], [14.74, 9.88, 11.32], [9.58, 12.5, 2.18], [9.3, 6.13, 9.38], [2.27, 0.55, 5.92], [12.67, 6.02, 10.89]]}}, "density": {"method": "The volume that VASP's r²SCAN+rVV10 gave after the learned potential's quench.", "known_error": "It was about 4% under the measured density in 32 chalcogenide glasses and films.", "g_per_cm3": 5.36}, "thermal_conductivity": {"method": "Calculated by the harmonic theory of Allen and Feldman, in r²SCAN+rVV10 without spin, by our plane-wave PAW DFT code. That relaxed the cell's atoms again at its volume, to 0.003 eV/Å, and found its force constants by perturbation theory, at 300 eV and Γ. They were interpolated to 4×4×4 wavevectors. The long-ranged forces of the Born charges are left out in this cell, where the filled and empty levels at that k-point, which may be a defect's, lie within 0.5 eV, and the levels there are smeared by 0.05 eV. A mode's diffusivity sums its couplings to the others by the heat flux, and we gave that sum's delta function a Gaussian's standard deviation of 0.25 meV, which is four spacings of the lower half of the modes. The modes have Bose–Einstein statistics, and the structure is frozen at every temperature. Anharmonicity, the long free paths of sound waves, any electrons' heat and a film's interfaces are left out.", "known_error": "It usually reads low, and it failed its check on changes. For about 35 chalcogenide glasses and films at room temperature, it gave a median of about 0.75 of the measured value, and 0.6 to 1.15 for eight in ten. Most bulk selenides read about 0.7, as did Ge₂Sb₂Te₅, the best-measured film, while one laboratory's films and two Te-rich glasses mostly read high. It followed the changes among bulk Ge–Ga–Se glasses, but among like tellurides it did worse than assuming none. Other temperatures are unchecked, and many such glasses soften or crystallise below 600 K.", "at_300_k_w_per_m_k": 0.135, "along_x_y_and_z_at_300_k_w_per_m_k": [0.136, 0.135, 0.132], "by_temperature_w_per_m_k": {"100 K": 0.128, "150 K": 0.132, "200 K": 0.133, "250 K": 0.134, "300 K": 0.135, "400 K": 0.135, "500 K": 0.135, "600 K": 0.135}}, "notes_on_the_results": {"remarks": ["1 of the 6 melts showed Bragg peaks at first, and ended amorphous only when cooled again, faster."]}, "run_times": ["r²SCAN+rVV10 relaxation, perturbation theory and Allen–Feldman sums in our DFT code (100 atoms): 3,310 s on 16 vCPUs (AMD EPYC)."]}